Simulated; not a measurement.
{"formula": "BaFe2Nb2O9", "space_group": "Fmm2", "property": "lattice thermal conductivity", "of": {"temperature_K": 300}, "method": {"name": "harmonic phonons by finite displacements in r²SCAN+U", "program": "Our DFT code for the forces and phonopy 4.13 for the interpolation, with our own scripts for the force constants and sums", "known_error": "In our tests of r²SCAN, 11 of 136 crystals with a measured structure had an imaginary mode, and in 7 crystals whose lowest mode was at 20i to 73i cm⁻¹, VASP's lay within 9 cm⁻¹ of it."}, "notes": ["Wavevectors q are in the reciprocal axes of the conventional cell.", "The remaining notes are on the crystal's structure and ground state.", "In our tests on oxides, the gap in r²SCAN with a U missed measured ones by 0.5 eV on average, and was about as often too wide as too narrow.", "r²SCAN+U can choose the wrong magnetic order, or give one to a crystal that really has none."], "values": {"conductivity_W_per_m_K": null}, "structure": {"cell": {"a": 5.538, "b": 26.069, "c": 5.547}, "sites": [["Ba", "4a", 0, 0, 0], ["Fe", "8c", 0, 0.2254, 0.494], ["Nb", "8c", 0, 0.084, 0.5062], ["O", "4a", 0, 0, 0.497], ["O", "8b", 0.25, 0.25, 0.244], ["O", "8c", 0, 0.1566, 0.4954], ["O", "16e", 0.2488, 0.0764, 0.2439]], "relaxed_in": "r²SCAN+U (U = 2.5 eV on Fe)", "starting_structure": "a calculated one from the Alexandria database"}, "ground_state": {"method": "r²SCAN+U", "program": "our DFT code", "energy_above_hull_meV_per_atom": 107, "magnetic_order": "antiferromagnetic"}, "notes_on_the_results": {"notes": ["No conductivity was calculated, since the Boltzmann equation needs every phonon to be real.", "There are imaginary modes at 2 of the 5 wavevectors that were calculated. The lowest calculated mode is 71i cm⁻¹ at the zone-boundary point q = (1, 0, 0). It has 70% of its kinetic energy on Nb, 18% on O and 12% on Fe, and moves the atoms mostly along b. O moves furthest. So the crystal would distort at 0 K, unless zero-point motion prevents it. Heat can make such a structure stable, which harmonic phonons can't show. The interpolation between the waves goes down to 102i cm⁻¹, which may be its own error.", "The remaining notes are on the crystal's structure and ground state.", "The crystal's structure is within 0.1 Å of space group I4/mmm."]}, "run_times": {"this_property": ["Our DFT code, r²SCAN+U single point, 108 runs (spin-polarised): from 31 s (28 atoms, 60 k-points) to 4.0 min (56 atoms, 30 k-points) on 16 vCPUs, summing to 3.3 h.", "Our DFT code, PBEsol+U single point (28 atoms, 20 k-points, spin-polarised): 24 s on 4 vCPUs (Intel Xeon).", "Our DFT code, PBEsol+U relaxation, 2 runs (28 atoms, spin-polarised): 36 s (100 k-points, 2 steps) and 37 s (20 k-points, 9 steps) on 16 vCPUs (Intel Xeon).", "Our DFT code, PBEsol+U single point with band energies, 2 runs (28 atoms, 100 k-points, spin-polarised): 33 s (bands at 8 k-points) and 77 s (bands at 45 k-points) on 16 vCPUs (Intel Xeon).", "Our DFT code, PBEsol+U DFPT permittivity and Born charges with their ground state (28 atoms, 60 k-points, further k-points of its own for the field's response, spin-polarised): 2.4 min on 16 vCPUs (Intel Xeon).", "phonopy, phonon spectrum and thermal properties from given force constants (14 atoms): 5 s on 4 vCPUs (AMD EPYC).", "phonopy, phonon density of states from given force constants (14 atoms): 4 s on 4 vCPUs (AMD EPYC).", "Together these used 54 vCPU-hours."]}}